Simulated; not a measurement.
{"formula": "SbI3", "space_group": "R-3", "property": "surface energy and band edges", "of": {"face": "(1 0 -1 4)", "termination": "half a plane of I, with SbI2 at 1.35 Å beneath it as cut"}, "method": {"name": "r²SCAN+rVV10 on a slab, with HSE06 for the band edges that are marked so", "program": "dft", "known_error": "In our tests on ten faces, ionisation energies were on average 0.4 eV off in HSE06 and 0.8 in r²SCAN, and up to 1.1 and 1.7 too low (MgO), and seven faces' affinities 0.3 and 0.4 eV off on average, and up to 0.9 and 1.2; the surface energy is untested."}, "notes": ["Layers, chains or molecules can stay where the learned potential left them, with forces under the limit, so the outer atoms' moves are unsure.", "The cut leaves half of one plane on each side, and a face that ends in a whole plane can have very different values.", "The cut breaks 2.4 Sb–I (3.00 Å) bonds per nm², for the two new faces together.", "The slab is bare and stoichiometric. A learned potential (PET-OMat) chose its cut and starting positions, from which r²SCAN+rVV10 relaxed it, with its middle held. A reconstruction may have been missed.", "The remaining notes are on the crystal's structure and ground state.", "The gap of a halide in r²SCAN+rVV10 is typically 25 to 35% too narrow, by our tests.", "With spin–orbit coupling a gap in r²SCAN+rVV10 is usually too narrow, so it needn't be nearer the real one than the gap without."], "values": {"surface_energy_J_per_m2": 0.18, "ionisation_energy_eV": 6.14, "electron_affinity_eV": 3.88, "ionisation_energy_hse06_eV": 6.37, "electron_affinity_hse06_eV": 3.75, "gap_at_face_eV": 2.25, "tensile_surface_stress_averaged_over_directions_N_per_m": 0.0, "outer_atoms_move_out_from_slab_middle_A": {"I": 0.03}}, "structure": {"cell": {"a": 7.424, "c": 20.703}, "sites": [["Sb", "6c", 0, 0, 0.1683], ["I", "18f", 0.0058, 0.3366, 0.919]], "relaxed_in": "r²SCAN+rVV10", "starting_structure": "a measured one from the Crystallography Open Database", "slab": {"atoms": 40, "thickness_A": 20.2, "surface_cell": {"a": 7.42, "b": 11.0, "gamma": 90.0}}}, "ground_state": {"method": "r²SCAN+rVV10", "program": "dft", "energy_above_hull_meV_per_atom": 0, "magnetic_order": "none"}, "notes_on_the_results": {"notes": ["The values leave out spin–orbit coupling, which takes the crystal's gap from 2.25 to 1.84 eV, and can move both band edges.", "Another cut of this face gives 0.2 J/m²."]}, "run_times": {"this_property": ["The learned potential PET-OMat, first guess at the structure, which DFT may not use (8 atoms): 10 s on 4 vCPUs (AMD EPYC).", "The learned potential PET-OMat, screening and relaxations of candidate slabs, 3 runs (at most 128 atoms): from 29 s (1 face) to 2.2 min (14 faces) on 16 vCPUs, summing to 3.3 min.", "r²SCAN+rVV10 relaxation in a fixed cell, 10 runs (cell with vacuum): from 11 s (16 atoms, 9 k-points, 4 steps) to 72 s (40 atoms, 6 k-points, 9 steps) on 16 vCPUs (AMD EPYC), summing to 5.8 min.", "r²SCAN+rVV10 single point, 7 runs: from 12 s (16 atoms, 4 k-points, cell with vacuum) to 29 s (24 atoms, 4 k-points, cell with vacuum) on 4 vCPUs (AMD EPYC), summing to 2.4 min.", "r²SCAN+rVV10 single point, 11 runs (cell with vacuum): from 11 s (24 atoms, 4 k-points) to 33 s (40 atoms, 6 k-points) on 16 vCPUs (AMD EPYC), summing to 3.5 min.", "r²SCAN+rVV10 single point with band energies, 5 runs (cell with vacuum): from 17 s (24 atoms, 9 k-points, bands at 8 k-points) to 77 s (40 atoms, 6 k-points, bands at 17 k-points) on 16 vCPUs (AMD EPYC), summing to 4.1 min.", "r²SCAN+rVV10 single point with band energies, 2 runs (8 atoms, bands at 1 k-point): 7 s (3×3×3 k-mesh) and 8 s (25 k-points) on 4 vCPUs (AMD EPYC).", "HSE06 single point with band energies (8 atoms, 3×3×3 k-mesh, bands at 6 k-points): 26 s on 16 vCPUs (AMD EPYC).", "HSE06 single point, 5 runs (4 k-points, cell with vacuum): from 18 s (16 atoms) to 97 s (24 atoms) on 16 vCPUs (AMD EPYC), summing to 5.2 min.", "Together these used 6.1 vCPU-hours.", "These runs were for 5 cuts of its faces together."]}}